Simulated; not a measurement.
{"formula": "In2SnSbTe4", "space_group": "P2/m", "property": "Bader charges", "method": {"name": "r²SCAN+rVV10, with Bader's analysis of the density", "program": "our DFT code", "known_error": "In our tests on over 100 crystals, our DFT code's and VASP's mean charges of an element differed by 0.01 e in the median, and by about 0.3 e at most, in perchlorates, where our DFT code's match a calculation with all the electrons."}, "notes": ["Sites are numbered by element in the order of the structure's list, and are given only where an element's atoms differ by 0.05 e or more.", "A Bader charge is not an oxidation state: in a salt it's usually smaller, and in an alloy it also counts how the atoms share the space.", "Our own script averages the atoms' charges, and gives any maximum of the density on a bond between two like atoms of a non-metal or metalloid to those atoms.", "Electrons between the atoms, as in an electride, count as an atom's unless the density has a maximum there.", "The values leave out spin–orbit coupling."], "values": {"mean_charges_e": {"In": 0.61, "Sn": 0.67, "Sb": 0.52, "Te": -0.6}, "charges_of_unlike_sites_e": {"In1": 0.58, "In2": 0.64}, "mean_basin_volumes_Å3": {"In": 24.3, "Sn": 25.3, "Sb": 27.0, "Te": 36.4}}, "structure": {"cell": {"a": 7.661, "b": 4.415, "c": 7.712, "beta": 109.12}, "sites": [["In", "1a", 0, 0, 0], ["In", "1e", 0.5, 0.5, 0], ["Sn", "1f", 0, 0.5, 0.5], ["Sb", "1g", 0.5, 0, 0.5], ["Te", "2m", 0.2514, 0, 0.75], ["Te", "2n", 0.254, 0.5, 0.2535]], "relaxed_in": "r²SCAN+rVV10", "starting_structure": "a calculated one from the Alexandria database"}, "ground_state": {"method": "r²SCAN+rVV10", "program": "our DFT code", "energy_above_hull_meV_per_atom": 69, "magnetic_order": "none"}, "run_times": {"this_property": ["Our DFT code, r²SCAN+rVV10 single point with Bader charges (8 atoms, 384 k-points): 17 s on 16 vCPUs (AMD EPYC)."]}}